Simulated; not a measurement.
{"formula": "Cu6AuGe2", "space_group": "P-62m", "property": "electric field gradients and quadrupole couplings", "method": {"name": "r²SCAN", "program": "dft", "known_error": "In our tests on 74 crystals, 83 quadrupole couplings of various elements lay typically 10% from the measured ones, and within 25% four times in five, though small ones can be far off."}, "notes": ["Spin–orbit coupling is left out, which can move the gradients at and beside Au. In our tests it moved some heavy elements' by next to nothing, and Bi's in Bi₂Se₃ by over half."], "caution": "Some of these results are doubtful; see the notes after them.", "values": {"sites": null}, "structure": {"cell": {"a": 7.144, "c": 2.721}, "sites": [["Cu", "3f", 0.3695, 0, 0], ["Cu", "3g", 0.683, 0, 0.5], ["Au", "1a", 0, 0, 0], ["Ge", "2d", "1/3", "2/3", 0.5]], "relaxed_in": "r²SCAN", "starting_structure": "a calculated one from the Alexandria database"}, "ground_state": {"method": "r²SCAN", "program": "dft", "energy_above_hull_meV_per_atom": 97, "magnetic_order": "none"}, "notes_on_the_results": {"notes": ["The gradients are for atoms at rest. Vzz is the tensor's principal value of largest size, in 10²¹ V/m², and η its asymmetry. C_Q is the size of eQVzz/h, for ¹⁹⁷Au, which has spin 3/2 and Q = +547 mb (Stone, IAEA, INDC(NDS)-0833, 2021). A site's number counts its element's sites in the structure's order. None is given as a value, since a gradient at Au didn't settle.", "The gradient at Au didn't settle, since its Vzz of about −0.26 changes by 0.12 on a coarser mesh of k-points.", "Vzz at other sites: Cu1 −2.70 (with η = 0.83, so of unsure sign), Cu2 −2.65 (with η = 0.95, so of unsure sign), Ge +8.82.", "At another element's site that isn't called unsure, a coarser mesh of k-points may change the gradient by up to a quarter, or by 0.04 × 10²¹ V/m² where it is small."]}, "run_times": {"this_property": ["r²SCAN single point with electric field gradients (9 atoms, 4,320 k-points, 800 eV cutoff): 94 s on 16 vCPUs (AMD EPYC).", "r²SCAN single point with electric field gradients (9 atoms, 1,863 k-points, 800 eV cutoff): 4.6 min on 4 vCPUs (Intel Xeon).", "Together these used 44 vCPU-minutes."]}}